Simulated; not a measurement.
{"formula": "BiSn2Te4", "space_group": "Fdd2", "property": "Mössbauer parameters", "of": {"nucleus": "119Sn"}, "method": {"name": "r²SCAN+rVV10", "program": "dft", "known_error": "In our tests its isomer shifts missed 27 measured ones by 0.12 mm/s on average, and its splittings were typically a quarter off, and too large for tin(II)."}, "notes": ["The parameters are for atoms at rest. Velocities are for the γ ray of 23.87 keV. The splitting has the sign of eQVzz, for the excited level's tabulated quadrupole moment Q of −132 mb (Stone, IAEA, INDC(NDS)-0833, 2021).", "The isomer shift is against CaSnO₃ or SnO₂, from the density at the nucleus by a straight line that is fitted to the measured shifts of 27 sites. How well it ranks similar crystals hasn't been tested.", "Spin–orbit coupling is left out, which can move the gradients at and beside Bi, Sn and Te. In our tests it moved some heavy elements' by next to nothing, and Bi's in Bi₂Se₃ by over half."], "values": {"sites": {"Sn": {"isomer_shift_mm_per_s": 3.15, "quadrupole_splitting_mm_per_s": -0.13, "Vzz_1e21_V_per_m2": 1.43, "asymmetry": 0.77, "Vzz_axis": "at 89° to its shortest bond (to Te)"}}}, "structure": {"cell": {"a": 14.827, "b": 15.116, "c": 8.596}, "sites": [["Bi", "8a", 0, 0, 0], ["Sn", "16b", 0.012, 0.2478, 0.7816], ["Te", "16b", 0.1158, 0.3407, 0.0395], ["Te", "16b", 0.1229, 0.0854, 0.2805]], "relaxed_in": "r²SCAN+rVV10", "starting_structure": "a calculated one from the Alexandria database"}, "ground_state": {"method": "r²SCAN+rVV10", "program": "dft", "energy_above_hull_meV_per_atom": 76, "magnetic_order": "none"}, "notes_on_the_results": {"notes": ["By Löwdin's projections, Sn's valence shell holds 1.77 s and 2.04 p electrons, of which the p orbital along the axis of Vzz holds 0.67 electrons, and the two across it 0.68 each on average. These counts move charge from anions to cations, so they compare only between sites with like neighbours, and to about 0.03 electron. In our tests an imbalance of under 0.2 electron followed the gradient poorly. In a few test crystals an s electron was worth about +3.6 mm/s of shift, and a p electron −0.4."]}, "run_times": {"this_property": ["r²SCAN+rVV10 single point with electric field gradients, 2 runs (14 atoms): 30 s (6×6×6 k-mesh) and 50 s (432 k-points) on 16 vCPUs (AMD EPYC).", "r²SCAN+rVV10 single point (14 atoms, 6×6×6 k-mesh): 60 s on 16 vCPUs (AMD EPYC).", "Together these used 37 vCPU-minutes."]}}